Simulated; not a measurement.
{"property": "binding energies and charge levels of a defect pair", "host": "zinc-blende GaP", "formula": "GaP", "space_group": "F-43m", "defect": "Mg on a site of Ga next to a vacancy of P", "symbol": "Mg_Ga–v_P", "method": "The defects' values and the gaps are calculated by DFT, and not measured. The main ones are the hybrid HSE06's, with r²SCAN's beside them where those were obtained. The program is the DFT code, a plane-wave PAW code, at 420 eV, with one mean-value k-point in each supercell. In every functional the cell is held at r²SCAN's lattice, and the host's sites and the distances between them are r²SCAN's. At each charge r²SCAN relaxed many starts in the small cell (sites, bonds made or broken, spins and random moves), and the best of those in the main cell. HSE06 then relaxed the best few at the charges that might be stable, with further starts where a carrier might settle on one atom. In the main cell the lowest states' energies add r²SCAN's change from that k-point to a 2×2×2 mesh. Charged cells have Kumagai and Oba's correction (Phys. Rev. B 89, 195205), by our own code, with the static permittivity. Band edges are the perfect crystal's in the same functional, a hybrid's from a coarse mesh plus r²SCAN's change to a fine one, and they aren't shifted to the measured gap. As a check of the size, r²SCAN's lowest structures were relaxed again in the large cell. There is no spin–orbit coupling, dispersion term or vibrational energy. Each run's spin is collinear and fixed. Open shells with no net spin were tried only on dangling bonds in a covalent crystal, or where some moments had turned over by themselves. Holes on separate anions were mostly tried only with parallel spins, so their net spin is undecided.", "known_error": "Against 60 measured levels of pairs, most of them in Si and none a deep one in an oxide, this method's HSE06 missed by 0.09 eV on average and by at most 0.42, so close levels or spins may be in the wrong order, and 14 of the 60 came out metastable or at or beyond a band's edge. Against 18 measured binding energies HSE06 missed by 0.21 eV on average and by at most 0.74, nearly always binding too strongly. Other functionals' values weren't checked against measurements. Levels in wide-gap oxides and nitrides are probably less sure, since they move with the share of exact exchange. The large cell moved about 95% of r²SCAN's levels and bindings by 0.09 eV or less, though it tends to move a layered host's further. Searching 61 defects again, with three times the random moves, found a lower state in HSE06 for 5 of them, by 0.2 to 0.5 eV, and at 7 of 183 stable charges.", "definitions": "The two parts are nearest neighbours of their kinds of site, and an interstitial lies beside its partner or on an atom beside it. A binding energy is the separate parts' energy less the pair's, so it's positive where they attract. At a fixed charge the parts share it in the cheapest way that their counted states allow, which may leave a hole (h⁺) or an electron (e⁻) to the crystal. At a given Fermi level each has its own stable charge, and electrons come and go at that level. A neutral defect is the lowest of its neutral state and its charged ones with their carriers given to the crystal, at the band's edge or self-trapped. Each charge has the lowest sites, shape and spin that were found for it, so a level may join states on unlike sites. Levels are thermodynamic. Stable charges, structures and unlabelled values are HSE06's. A level at or just beyond an edge is of a localised state, and may lie inside the real gap, above all where HSE06's is too narrow. Another functional's values are for the same charges, from its own valence band, and may lie outside its own gap. They're left out where no such state was obtained in it, or its lowest isn't counted. A state isn't counted if a carrier has over 30% of its weight spread on the far half of the atoms, so shallow, hydrogen-like levels are missing, and such a donor or acceptor shows as charged across the gap. Nor is one in which the host breaks down at an extreme charge, by joining its anions with more holes than the parts bring or by further atoms leaving their sites, though most that have a milder charge's shape do count, as do most pairs with v_O at +2. Such states weren't searched in full. A state's energy is its cell's less the perfect cell's, with its electrons exchanged at the valence band's top and no reservoir for its atoms. Its nearest atoms are in Å from its middle. An atom's moment is the spin in its share of the cell, which can be a neighbour's dangling bond's. A small v is a vacancy.", "notes_with_values_in_HSE06_unless_they_name_another_method": ["Some of these results are doubtful; see the notes after them."], "band_gap_eV": {"HSE06": 2.24, "r2SCAN": 1.84}, "binding_energies": {"at_fixed_charge": [{"reaction": "Mg_Ga(-1) + v_P(+3) → Mg_Ga–v_P(+2)", "binding_eV": {"HSE06": 1.31, "r2SCAN": 1.27, "r2SCAN_in_the_large_cell": 1.26}}, {"reaction": "Mg_Ga(-1) + v_P(+1) → Mg_Ga–v_P(0)", "binding_eV": {"HSE06": 1.05, "r2SCAN": 1.03, "r2SCAN_in_the_large_cell": 1.03}}, {"reaction": "Mg_Ga(-1) + v_P(0) → Mg_Ga–v_P(-1)", "binding_eV": {"HSE06": 0.91, "r2SCAN": 0.9, "r2SCAN_in_the_large_cell": 0.9}}, {"reaction": "Mg_Ga(-1) + v_P(-1) → Mg_Ga–v_P(-2)", "binding_eV": {"HSE06": 0.3, "r2SCAN": 0.31, "r2SCAN_in_the_large_cell": 0.32}}, {"reaction": "Mg_Ga(-1) + v_P(-2) → Mg_Ga–v_P(-3)", "binding_eV": {"HSE06": 0.19, "r2SCAN": 0.23, "r2SCAN_in_the_large_cell": 0.24}}], "by_fermi_level_in_HSE06": [{"fermi_level": "the valence band's top", "reaction": "Mg_Ga(-1) + v_P(+3) → Mg_Ga–v_P(+2)", "binding_eV": {"HSE06": 1.31}}, {"fermi_level": "mid-gap", "reaction": "Mg_Ga(-1) + v_P(+1) → Mg_Ga–v_P(0)", "binding_eV": {"HSE06": 1.05}}, {"fermi_level": "the conduction band's bottom", "reaction": "Mg_Ga(-1) + v_P(-3) → Mg_Ga–v_P(-3) + e⁻", "binding_eV": {"HSE06": -0.01}}], "between_neutral_defects_in_HSE06": {"binding_eV": {"HSE06": 2.35}, "with_their_carriers_in_the_crystal": ["Mg_Ga(-1)"]}}, "stable_charges_in_HSE06": [2, 0, -1, -2, -3], "charge_transition_levels": [{"transition": "(+2/0)", "above_valence_band_eV": {"HSE06": 0.3, "r2SCAN": 0.01, "r2SCAN_in_the_large_cell": 0.0}, "below_conduction_band_in_HSE06_eV": 1.94}, {"transition": "(0/-1)", "above_valence_band_eV": {"HSE06": 1.45, "r2SCAN": 1.11, "r2SCAN_in_the_large_cell": 1.1}, "below_conduction_band_in_HSE06_eV": 0.79}, {"transition": "(-1/-2)", "above_valence_band_eV": {"HSE06": 1.61, "r2SCAN": 1.35, "r2SCAN_in_the_large_cell": 1.34}, "below_conduction_band_in_HSE06_eV": 0.63}, {"transition": "(-2/-3)", "above_valence_band_eV": {"HSE06": 2.22, "r2SCAN": 1.84, "r2SCAN_in_the_large_cell": 1.84}, "below_conduction_band_in_HSE06_eV": 0.02}], "levels_of_metastable_charges_between": [{"transition": "(+2/+1)", "above_valence_band_eV": {"HSE06": 0.41, "r2SCAN": 0.08}, "below_conduction_band_in_HSE06_eV": 1.82}, {"transition": "(+1/0)", "above_valence_band_eV": {"HSE06": 0.18, "r2SCAN": -0.06}, "below_conduction_band_in_HSE06_eV": 2.05}], "parts_alone": {"Mg_Ga": {"stable_charges_in_HSE06": [-1], "charge_transition_levels": []}, "v_P": {"stable_charges_in_HSE06": [3, 1, -1, -3], "charge_transition_levels": [{"transition": "(+3/+1)", "above_valence_band_eV": {"HSE06": 0.17, "r2SCAN": -0.11, "r2SCAN_in_the_large_cell": -0.11}, "below_conduction_band_in_HSE06_eV": 2.07}, {"transition": "(+1/-1)", "above_valence_band_eV": {"HSE06": 1.15, "r2SCAN": 0.87, "r2SCAN_in_the_large_cell": 0.87}, "below_conduction_band_in_HSE06_eV": 1.09}, {"transition": "(-1/-3)", "above_valence_band_eV": {"HSE06": 2.08, "r2SCAN": 1.74, "r2SCAN_in_the_large_cell": 1.75}, "below_conduction_band_in_HSE06_eV": 0.16}], "levels_of_metastable_charges_between": [{"transition": "(+3/+2)", "above_valence_band_eV": {"HSE06": 0.25, "r2SCAN": -0.07, "r2SCAN_in_the_large_cell": -0.06}, "below_conduction_band_in_HSE06_eV": 1.98}, {"transition": "(+2/+1)", "above_valence_band_eV": {"HSE06": 0.09, "r2SCAN": -0.16, "r2SCAN_in_the_large_cell": -0.16}, "below_conduction_band_in_HSE06_eV": 2.15}, {"transition": "(+1/0)", "above_valence_band_eV": {"HSE06": 1.31, "r2SCAN": 0.98, "r2SCAN_in_the_large_cell": 0.97}, "below_conduction_band_in_HSE06_eV": 0.93}, {"transition": "(0/-1)", "above_valence_band_eV": {"HSE06": 1.0, "r2SCAN": 0.77, "r2SCAN_in_the_large_cell": 0.76}, "below_conduction_band_in_HSE06_eV": 1.24}, {"transition": "(-1/-2)", "above_valence_band_eV": {"HSE06": 2.12, "r2SCAN": 1.75, "r2SCAN_in_the_large_cell": 1.76}, "below_conduction_band_in_HSE06_eV": 0.12}, {"transition": "(-2/-3)", "above_valence_band_eV": {"HSE06": 2.04, "r2SCAN": 1.73, "r2SCAN_in_the_large_cell": 1.73}, "below_conduction_band_in_HSE06_eV": 0.2}]}}, "states": [{"method": "HSE06, with r²SCAN's change to the finer mesh in its energy", "charge": 2, "stable_for_fermi_levels_eV": [0.0, 0.3], "net_spin_μB": 0, "structure": "One Mg lies 0.31 Å from a 4-fold site of Ga, with 3 P at 2.41 Å. A 4-fold site of P is empty, 2.67 Å from the Mg.", "energy_eV": {"HSE06": 2617.891}, "of_which_Kumagai_Oba_correction_eV": 0.289, "nearest_atoms": ["Mg 0.77 -0.77 0.77", "P -0.88 -2.01 2.01", "P 2.01 -2.01 -0.88", "P 2.01 0.88 2.01", "Ga -2.43 -0.92 -2.43", "Ga -2.43 2.43 0.92", "Ga 0.92 2.43 -2.43"]}, {"method": "HSE06, with r²SCAN's change to the finer mesh in its energy", "charge": 1, "stable_for_fermi_levels_eV": null, "net_spin_μB": 1, "structure": "One Mg lies on a 4-fold site of Ga, with 3 P at 2.46 Å. A 4-fold site of P is empty, 2.21 Å from the Mg. Its largest moments, in μB, are 0.18 on Ga, 0.18 on Ga, 0.18 on Ga and 0.15 on Mg.", "energy_eV": {"HSE06": 2618.305}, "of_which_Kumagai_Oba_correction_eV": 0.039}, {"method": "HSE06, with r²SCAN's change to the finer mesh in its energy", "charge": 0, "stable_for_fermi_levels_eV": [0.3, 1.45], "net_spin_μB": 0, "structure": "One Mg lies 0.39 Å from a 4-fold site of Ga, with 3 P at 2.49 to 2.51 Å. A 4-fold site of P is empty, 1.97 Å from the Mg.", "energy_eV": {"HSE06": 2618.489}, "of_which_Kumagai_Oba_correction_eV": 0, "nearest_atoms": ["Mg -0.58 0.58 0.55", "Ga -0.64 -1.77 -1.85", "Ga 1.78 0.64 -1.85", "P -2.14 2.15 -0.59", "P -2.12 -0.60 2.15", "P 0.60 2.12 2.15", "Ga 2.10 -2.10 0.97"]}, {"method": "HSE06, with r²SCAN's change to the finer mesh in its energy", "charge": -1, "stable_for_fermi_levels_eV": [1.45, 1.61], "net_spin_μB": 1, "structure": "One Mg lies 0.50 Å from a 4-fold site of Ga, with 3 P at 2.52 to 2.55 Å. A 4-fold site of P is empty, 1.86 Å from the Mg. Its largest moments, in μB, are 0.37 on Ga.", "energy_eV": {"HSE06": 2619.934}, "of_which_Kumagai_Oba_correction_eV": 0.164, "nearest_atoms": ["Mg 0.55 0.53 -0.53", "Ga -1.90 0.63 1.63", "Ga -1.90 -1.63 -0.63", "Ga 0.80 -1.78 1.78", "P 2.15 -0.56 -2.15", "P 2.15 2.15 0.56", "P -0.57 2.15 -2.15"]}, {"method": "HSE06, with r²SCAN's change to the finer mesh in its energy", "charge": -2, "stable_for_fermi_levels_eV": [1.61, 2.22], "net_spin_μB": 0, "structure": "One Mg lies 0.58 Å from a 4-fold site of Ga, with 3 P at 2.52 to 2.62 Å and 1 Ga at 2.87 Å. A 4-fold site of P is empty, 1.82 Å from the Mg. Of the host's other atoms, these have drawn together: Ga–Ga from 3.85 to 2.82 Å.", "energy_eV": {"HSE06": 2621.544}, "of_which_Kumagai_Oba_correction_eV": 0.53, "nearest_atoms": ["Mg 0.60 0.49 -0.49", "Ga 0.74 -1.54 1.54", "Ga -2.03 -1.45 -0.54", "Ga -2.04 0.55 1.45", "P 2.14 -0.52 -2.21", "P 2.14 2.21 0.52", "P -0.59 2.14 -2.14"]}, {"method": "HSE06, with r²SCAN's change to the finer mesh in its energy", "charge": -3, "stable_for_fermi_levels_eV": [2.22, 2.24], "net_spin_μB": 1, "structure": "One Mg lies 0.75 Å from a 4-fold site of Ga, with 3 P at 2.59 to 2.63 Å and 3 Ga at 2.81 to 2.96 Å. A 4-fold site of P is empty, 1.61 Å from the Mg. Its largest moments, in μB, are 0.21 on Ga and 0.21 on Ga.", "energy_eV": {"HSE06": 2623.764}, "of_which_Kumagai_Oba_correction_eV": 1.096, "nearest_atoms": ["Mg 0.49 0.45 -0.45", "Ga -1.72 -1.48 -0.71", "Ga 0.79 -1.53 1.53", "Ga -1.73 0.72 1.49", "P 2.18 -0.48 -2.19", "P 2.17 2.19 0.48", "P -0.50 2.18 -2.18"]}, {"method": "HSE06, with r²SCAN's change to the finer mesh in its energy", "charge": -4, "stable_for_fermi_levels_eV": null, "net_spin_μB": 0, "structure": "One Mg lies 0.80 Å from a 4-fold site of Ga, with 3 P at 2.62 to 2.63 Å and 3 Ga at 2.78 to 2.80 Å. A 4-fold site of P is empty, 1.56 Å from the Mg.", "energy_eV": {"HSE06": 2626.185}, "of_which_Kumagai_Oba_correction_eV": 1.855}], "search": {"charges_tried": [-6, -5, -4, -3, -2, -1, 0, 1, 2, 3, 4], "r2SCAN_relaxations_in_the_small_cell": 473, "r2SCAN_relaxations_in_the_main_cell": 78, "HSE06_relaxations": 19}, "host_crystal": {"lattice": "relaxed in r²SCAN", "primitive_cell_Å": ["2.7255 -2.7255 0.0000", "-2.7255 0.0000 -2.7255", "2.7255 2.7255 0.0000"], "atoms_Å": ["Ga 0.0000 0.0000 0.0000", "P 1.3628 -1.3628 -1.3627"], "static_permittivity_in_r2SCAN_xx_yy_zz": [11.4, 11.4, 11.4], "supercells": {"small": {"atoms": 64, "nearest_image_Å": 10.9}, "main": {"atoms": 216, "nearest_image_Å": 16.4, "matrix": [[-3, -6, -3], [-3, 0, 3], [-3, 0, -3]], "k_point": [0.23, -0.23, -0.25]}, "large": {"atoms": 512, "nearest_image_Å": 21.8}}}, "notes_on_the_results": {"notes_with_values_in_HSE06_unless_they_name_another_method": ["v_P(-3) is metastable: in r²SCAN the same atoms are 0.50 eV lower as another defect, which isn't counted and wasn't itself searched. There: One Ga lies on a 4-fold site of P, with 3 Ga at 2.39 Å. A 4-fold site of Ga is empty, 2.23 Å from the Ga.", "In r²SCAN, at some Fermi levels, the atoms of v_P are lower as another defect of charge -3, which isn't counted. There: One Ga lies on a 4-fold site of P, with 3 Ga at 2.39 Å. A 4-fold site of Ga is empty, 2.23 Å from the Ga.", "The search of v_P(-3) was cut short, or few of its relaxations ended as this defect, so a lower state may be missing."]}, "run_times": ["search of many r²SCAN relaxations, four at a time, in the small cell, 16 runs (63 to 64 atoms): 558 to 1,440 s each on 16 vCPUs (AMD EPYC).", "r²SCAN relaxation, in the main cell, 80 runs: 4 to 15 s each on one H100.", "HSE06 band edges, in the primitive cell (2 atoms): 6 s on 32 vCPUs (AMD EPYC).", "r²SCAN band edges, in the primitive cell, 2 runs (2 atoms): 5 to 24 s each on 32 vCPUs (AMD EPYC).", "HSE06 relaxation, in the main cell, 20 runs: 10 to 57 s each on one H100.", "r²SCAN single point, in the main cell on 2×2×2 k-points, 19 runs: 7 to 13 s each on one H100.", "r²SCAN single point, in the main cell, 9 runs: 4 to 6 s each on one H100.", "r²SCAN relaxation, in the large cell, 7 runs: 11 to 37 s each on one H100."]}